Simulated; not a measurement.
{"formula": "CsBi3Se5", "space_group": "Pnma", "property": "relaxed structure and ground state", "method": {"name": "PBE", "program": "VASP 6.6.1", "in_general": "The crystal is relaxed with density functional theory in VASP, a plane-wave PAW code, using PBE, a GGA functional, with spin. DFT starts from a learned potential's guess (PET-MAD or PET-OMat) where that lies near the starting structure, and from the starting structure too where the guess goes far. A few collinear magnetic orders are tried wherever a moment survives, and the relaxation keeps the starting symmetry unless such an order lowers it. All this is at 0 K, for perfectly ordered crystals, without zero-point energy, spin–orbit coupling, a Hubbard U or long-range dispersion forces. VASP gives the energies, forces and stresses, and our own optimiser moves the atoms and the cell, with the stress corrected for the finite cutoff.", "caveats": ["Spin–orbit coupling, which is left out, may narrow or close this gap. In our tests on 266 insulators with bismuth, pooled over methods from PBE and r²SCAN to hybrids and G₀W₀, it took 0.45 eV off the gap in the median, and up to 1.7."]}, "structure": {"cell": {"a": 23.229, "b": 4.225, "c": 12.575}, "sites": [["Cs", "4c", 0.2129, 0.25, 0.0094], ["Bi", "4c", 0.0235, 0.25, 0.1359], ["Bi", "4c", 0.1209, 0.25, 0.6947], ["Bi", "4c", 0.4271, 0.25, 0.9064], ["Se", "4c", 0.0617, 0.25, 0.9156], ["Se", "4c", 0.1523, 0.25, 0.4729], ["Se", "4c", 0.3046, 0.25, 0.2496], ["Se", "4c", 0.391, 0.25, 0.6938], ["Se", "4c", 0.4809, 0.25, 0.1392]], "relaxed_in": "PBE", "starting_structure": "a measured one from the Crystallography Open Database", "before_relaxation": {"space_group": "Pnma", "cell": {"a": 22.74, "b": 4.171, "c": 12.472}, "sites": [["Cs", "4c", 0.212, 0.25, 0.0115], ["Bi", "4c", 0.0238, 0.25, 0.1366], ["Bi", "4c", 0.1237, 0.25, 0.6937], ["Bi", "4c", 0.4255, 0.25, 0.9062], ["Se", "4c", 0.0633, 0.25, 0.9154], ["Se", "4c", 0.1561, 0.25, 0.4714], ["Se", "4c", 0.3011, 0.25, 0.2526], ["Se", "4c", 0.388, 0.25, 0.6942], ["Se", "4c", 0.4808, 0.25, 0.139]]}}, "values": {"volume_Å3_per_atom": 34.28, "density_g_per_cm3": 6.21, "formation_energy_eV_per_atom": -0.592, "band_gap_eV": 0.99, "least_direct_gap_eV": 1.09, "magnetic_order": "none"}, "measured": ["Measured at an unlisted temperature: a = 22.740 Å, b = 4.171 Å and c = 12.472 Å (Kim et al., Chemical Communications, 2006; COD 7100873). The relaxed volume is 4.3% larger. In the measured cell, the relaxed fractional coordinates put every atom within 0.09 Å of its measured place."], "notes_on_the_results": {"notes": ["Relaxed CsBi₃Se₅: space group Pnma, 36 atoms in the primitive cell, 34.28 Å³ per atom, 6.21 g/cm³", "Neighbours: Cs has 8 Se at 3.70 to 3.96 Å. Bi1 and Bi3 have 6 Se at 2.80 to 3.18 Å [BiSe₆ octahedron, uneven bonds, angles 84 to 95°]. Bi2 has 6 Se at 2.82 to 3.25 Å [BiSe₆ octahedron, uneven bonds, angles 81 to 97°]. Se1 has 4 Bi (1 at 2.91, 2 at 2.97 and 1 at 3.10 Å) and 1 Cs at 3.71 Å. Se2 and Se4 have 3 Bi at 2.80 to 2.99 Å and 2 Cs at 3.80 to 3.96 Å. Se3 has 2 Bi at 2.82 Å (97° apart) and 3 Cs (1 at 3.70 and 2 at 3.91 Å). Se5 has 6 Bi at 3.00 to 3.25 Å.", "Formation energy: −0.592 eV per atom, from bcc Cs (space group Im-3m), rhombohedral Bi (space group R-3m) and trigonal Se (space group P3_121).", "Magnetism: no moments survive from a start with parallel spins.", "Band gap (PBE): 0.99 eV, indirect, from a point near k = (0, 0.14, 0.3) to the zone-boundary point k = (0, 0, 0.5). At their nearest, the two edges' k-points lie 0.23 Å⁻¹ apart. The least direct gap is 1.09 eV, at a point near k = (0, 0, 0.46). Spin–orbit coupling, which is left out, may narrow or close this gap. In our tests on 266 insulators with bismuth, pooled over methods from PBE and r²SCAN to hybrids and G₀W₀, it took 0.45 eV off the gap in the median, and up to 1.7. Here k is in the reciprocal axes of the conventional cell."]}, "run_times": {"this_calculation": ["The learned potential PET-MAD, first guess at the structure, which DFT may not use (36 atoms): 13 s on 4 vCPUs (AMD EPYC).", "VASP, PBE single point, 2 runs (36 atoms): 4.6 min (6 k-points, spin-polarised, light settings) and 9.5 min (20 k-points) on 32 vCPUs (AMD EPYC).", "The learned potential PET-OMat, finite-difference Hessian to precondition DFT's relaxation (36 atoms): 13 s on 4 vCPUs (AMD EPYC).", "VASP, PBE relaxation (36 atoms, 6 k-points, 3 steps): 9.8 min on 32 vCPUs (AMD EPYC).", "VASP, PBE single point with band energies (36 atoms, 20 k-points, bands at 134 k-points): 55 min on 32 vCPUs (AMD EPYC).", "Together these used 42 vCPU-hours."]}}